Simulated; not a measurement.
{"formula": "Ag4In5Ga2", "space_group": "P-1", "property": "electric field gradients and quadrupole couplings", "method": {"name": "r²SCAN", "program": "dft", "known_error": "In our tests on 74 crystals, 83 quadrupole couplings of various elements lay typically 10% from the measured ones, and within 25% four times in five, though small ones can be far off."}, "notes": ["The gradients are for atoms at rest. Vzz is the tensor's principal value of largest size. A coupling is the size of eQVzz/h, for the isotope's tabulated quadrupole moment Q (Stone, IAEA, INDC(NDS)-0833, 2021). A site's number counts its element's sites in the structure's order.", "Spin–orbit coupling is left out, which can move the gradients at and beside In. In our tests it moved some heavy elements' by next to nothing, and Bi's in Bi₂Se₃ by over half."], "caution": "Some of these results are doubtful; see the notes after them.", "structure": {"cell": {"a": 3.028, "b": 8.853, "c": 9.044, "alpha": 103.08, "beta": 90.51, "gamma": 100.42}, "sites": [["Ag", "2i", 0.3445, 0.7028, 0.8697], ["Ag", "2i", 0.3685, 0.7478, 0.4272], ["In", "1a", 0, 0, 0], ["In", "2i", -0.0021, 0.9741, 0.667], ["In", "2i", 0.1887, 0.3493, 0.8629], ["Ga", "2i", 0.2117, 0.4088, 0.384]], "relaxed_in": "r²SCAN", "starting_structure": "a calculated one from the Alexandria database"}, "values": {"sites": {"Ag1": {"Vzz_1e21_V_per_m2": 3.86, "asymmetry": 0.14}, "Ag2": {"Vzz_1e21_V_per_m2": -1.66, "asymmetry": 0.31}, "In1": {"Vzz_1e21_V_per_m2": 3.71, "asymmetry": 0.69, "isotope": "115In", "quadrupole_coupling_size_MHz": 69.2, "highest_NQR_line_MHz": 11.1}, "In2": {"Vzz_1e21_V_per_m2": 7.3, "asymmetry": 0.7, "isotope": "115In", "quadrupole_coupling_size_MHz": 136, "highest_NQR_line_MHz": 21.8}, "In3": {"Vzz_1e21_V_per_m2": 9.78, "asymmetry": 0.22, "isotope": "115In", "quadrupole_coupling_size_MHz": 183, "highest_NQR_line_MHz": 30.3}, "Ga": {"Vzz_1e21_V_per_m2": -5.12, "asymmetry": 0.17, "Vzz_axis": "at 28° to its shortest bond (to Ag)", "isotope": "69Ga", "quadrupole_coupling_size_MHz": 21.1, "highest_NQR_line_MHz": 10.6}}}, "ground_state": {"method": "r²SCAN", "program": "dft", "energy_above_hull_meV_per_atom": 74, "magnetic_order": "none"}, "notes_on_the_results": {"notes": ["At Ga, a coarser mesh of k-points changes the gradient by 11%.", "By Löwdin's projections, Ga's p orbital along the axis of Vzz holds 0.80 electrons, and the two across it 0.68 each on average. These counts move charge from anions to cations, so they compare only between sites with like neighbours, and to about 0.03 electron. In our tests an imbalance of under 0.2 electron followed the gradient poorly.", "At Ag1, Ag2, In1, In2 and In3, a coarser mesh of k-points may change the gradient by up to a quarter, or by 0.04 × 10²¹ V/m² where it is small."]}, "run_times": {"this_property": ["r²SCAN single point with electric field gradients, 2 runs (11 atoms): 33 s (400 k-points) and 1.7 min (924 k-points) on 16 vCPUs (Intel Xeon).", "r²SCAN single point (11 atoms, 400 k-points): 32 s on 16 vCPUs (AMD EPYC).", "Together these used 44 vCPU-minutes."]}}